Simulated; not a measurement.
{"formula": "Ba3CaAg2", "space_group": "C2/m", "property": "plasma frequency and Fermi velocity", "method": {"name": "r²SCAN", "program": "The DFT code and BoltzTraP2 26.3.1", "known_error": "In our tests on 28 metals, its plasma frequencies missed the measured ones by 13% in the median and were mostly too high, most of all in the magnets Fe and FeSn, at 1.7 and 2.6 times the measured."}, "notes": ["BoltzTraP2 interpolated the bands from 842 irreducible k-points. The sums over the Fermi surface are at 300 K, without spin–orbit coupling. The plasma frequency is Drude's, unscreened. All electrons are taken to have one mean free path λ, which isn't calculated. Correlations that make electrons heavier are left out.", "These are the figures of the magnetic order that is given, and can change much with that order.", "The remaining notes are on the crystal's structure and ground state.", "r²SCAN can give a metal moments that are too large, or that the real one lacks, and can choose the wrong order."], "values": {"plasma_frequency_eV": 1.7, "rms_fermi_velocity_1e5_m_per_s": 2.42, "resistivity_times_mean_free_path_1e-16_ohm_m2": 44.8, "lowest_plasma_frequency_eV": 1.56, "highest_plasma_frequency_eV": 1.82, "resistivity_times_mean_free_path_along_best_axis_1e-16_ohm_m2": 40.8, "resistivity_times_mean_free_path_along_worst_axis_1e-16_ohm_m2": 52.2, "spin_polarisation_of_current_percent": -10}, "structure": {"cell": {"a": 19.661, "b": 4.727, "c": 13.439, "beta": 122.85}, "sites": [["Ba", "4i", 0.085, 0, 0.4285], ["Ba", "4i", 0.0849, 0, 0.9511], ["Ba", "4i", 0.3398, 0, 0.2554], ["Ca", "4i", 0.3303, 0, 0.7375], ["Ag", "4i", 0.2635, 0, 0.4501], ["Ag", "4i", 0.2666, 0, 0.9519]], "relaxed_in": "r²SCAN", "starting_structure": "a calculated one from the Alexandria database"}, "ground_state": {"method": "r²SCAN", "program": "dft", "energy_above_hull_meV_per_atom": 16, "magnetic_order": "ferromagnetic", "kind_of_order_is_decided_in_this_method": false}, "notes_on_the_results": {"notes": ["The plasma frequency is 1.82 eV along b, 1.71 at 9° from the normal to the bc plane and 1.56 at 9° from c, with a root mean square of 1.70.", "The resistivity times λ is 40.8 × 10⁻¹⁶ Ω m² along b, 42.8 at 3° from the normal to the bc plane and 52.2 at 3° from c, with a harmonic mean of 44.8.", "The mean plasma frequency is 1.14 eV for the majority spin and 1.26 eV for the minority spin, which add in squares. In these sums the two spins have 0.39 and 0.44 states per eV and atom, with root-mean-square velocities of 2.37 and 2.46 × 10⁵ m/s. With one relaxation time, the current's spin polarisation is 10%, in favour of the minority spin."]}, "run_times": {"this_property": ["r²SCAN single point with band energies, 8 runs (12 atoms, 192 k-points, spin-polarised): from 1.7 min (bands at 111 k-points) to 2.6 min (bands at 320 k-points) on 16 vCPUs (AMD EPYC), summing to 16 min.", "BoltzTraP2, band interpolation and Boltzmann transport, 4 runs (12 atoms): from 3 s (14 bands, 50 irreducible k-points) to 6 s (15 bands, 842 irreducible k-points) on 4 vCPUs (Intel Xeon), summing to 16 s.", "Together these used 4.4 vCPU-hours."]}}